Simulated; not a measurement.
{"formula": "K2CuF4", "space_group": "I4/mmm", "property": "electric field gradients and quadrupole couplings", "method": {"name": "r²SCAN+U (U = 3 eV on Cu)", "program": "dft", "known_error": "In our tests on 74 crystals, none a known magnet or with a U, 83 quadrupole couplings lay typically 10% from the measured ones, but small ones can be far off, and in four salts with nearly degenerate d orbitals Fe's Mössbauer splittings were mostly 1.6 to 3 times too large."}, "notes": ["The gradients are for atoms at rest. Vzz is the tensor's principal value of largest size. A coupling is the size of eQVzz/h, for the isotope's tabulated quadrupole moment Q (Stone, IAEA, INDC(NDS)-0833, 2021). A site's number counts its element's sites in the structure's order.", "The gradients are those of the magnetic state, whose order, uneven filling of the orbitals or slight distortion can give a site a gradient or an asymmetry that the structure's symmetry forbids. Where it makes a site's atoms differ, the largest is given. An NQR line leaves out the hyperfine field of that order, which would split it.", "The remaining notes are on the crystal's structure and ground state.", "A measured crystal that otherwise matches it is reported with a distortion to a lower symmetry, which the calculated one lacks.", "A real form can lie above another if it is made at high pressure or temperature. DFT can also misrank two forms, as r²SCAN puts rutile above anatase, and hcp Co above bcc.", "In our tests on five chlorides and bromides, the gap in r²SCAN with a U was up to 1.5 eV too narrow. We have tested no fluoride, whose gap may be several eV too narrow.", "r²SCAN+U can choose the wrong magnetic order, or give one to a crystal that really has none."], "caution": "The crystal's structure or ground state is in some doubt; see the notes after the results.", "values": {"sites": {"K": {"Vzz_1e21_V_per_m2": -0.87, "asymmetry": 0.0, "isotope": "39K", "quadrupole_coupling_size_MHz": 1.26, "highest_NQR_line_MHz": 0.631}, "Cu": {"Vzz_1e21_V_per_m2": 28.5, "asymmetry": 0.0, "Vzz_axis": "along c (towards a neighbouring F)", "isotope": "63Cu", "quadrupole_coupling_size_MHz": 152, "highest_NQR_line_MHz": 75.9}, "F1": {"Vzz_1e21_V_per_m2": 8.09, "asymmetry": 0.11}, "F2": {"Vzz_1e21_V_per_m2": 8.09, "asymmetry": 0.0}}}, "structure": {"cell": {"a": 4.137, "c": 12.584}, "sites": [["K", "4e", 0, 0, 0.3593], ["Cu", "2a", 0, 0, 0], ["F", "4c", 0, 0.5, 0], ["F", "4e", 0, 0, 0.1517]], "relaxed_in": "r²SCAN+U (U = 3 eV on Cu)", "starting_structure": "a calculated one from the Materials Project"}, "ground_state": {"method": "r²SCAN+U", "program": "dft", "energy_above_hull_meV_per_atom": 10, "magnetic_order": "antiferromagnetic"}, "notes_on_the_results": {"notes": ["By Löwdin's projections, Cu's d orbitals hold 9.16 electrons, and dxy + dx²−y² − (dxz + dyz)/2 − dz² is +0.80, with z along the axis of Vzz. These counts move charge from anions to cations, so they compare only between sites with like neighbours, and to about 0.03 electron. A positive imbalance makes Vzz more positive, but uneven p orbitals, which aren't counted, often outweigh it.", "The remaining notes are on the crystal's structure and ground state.", "The crystal lies 10 meV per atom above another structure of this formula, a measured one (COD 1535261) in space group Cmce.", "The electrons with a U may settle in several states, and this is the lowest that a search found in this cell."]}, "run_times": {"this_property": ["r²SCAN+U single point with electric field gradients (14 atoms, 200 k-points, spin-polarised): 18 s on 16 vCPUs (AMD EPYC).", "r²SCAN+U single point (14 atoms, 200 k-points, spin-polarised): 17 s on 16 vCPUs (AMD EPYC).", "Together these used 9.3 vCPU-minutes."]}}